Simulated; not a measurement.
{"formula": "Cs2NaCoF6", "space_group": "C2/m", "property": "surface energy and band edges", "of": {"face": "(1 1 -1)", "termination": "Cs, with F at 0.34 Å beneath it as cut"}, "method": {"name": "r²SCAN+U (U = 2.3 eV on Co) on a slab", "program": "dft", "known_error": "Magnets with a gap are untested, and on ten faces of other crystals ionisation energies were on average 0.8 eV too low in r²SCAN and 0.4 eV off in HSE06, and up to 1.7 and 1.1 too low. No slab in those tests had a U."}, "notes": ["The slab was started in the crystal's magnetic order, and no other was tried at the face.", "The band edges are the crystal's own, and leave out the face's states in the gap.", "The moments are sizes, for each element's outermost atoms, however deep those lie. Each is within a sphere whose radius is about 0.4 of its atom's shortest bond, so a change in that bond at the face changes the value by that alone.", "The cut breaks 24.0 Cs–F (3.11 to 3.30 Å) and 3.0 Na–F (2.26 Å) bonds per nm², for the two new faces together.", "The slab is bare and stoichiometric. A learned potential (PET-OMat) chose its cut and starting positions, from which r²SCAN+U relaxed it, with its middle held. A reconstruction may have been missed.", "The remaining notes are on the crystal's structure and ground state.", "In our tests on five chlorides and bromides, the gap in r²SCAN with a U was up to 1.5 eV too narrow. We have tested no fluoride, whose gap may be several eV too narrow.", "r²SCAN+U can choose the wrong magnetic order, or give one to a crystal that really has none.", "With a U, an order of the d orbitals can distort a crystal far more than it really does."], "caution": "Some of these results are doubtful; see the notes after them.", "structure": {"cell": {"a": 10.819, "b": 6.239, "c": 10.679, "beta": 109.71}, "sites": [["Cs", "4i", 0.1302, 0, 0.3828], ["Cs", "4i", 0.2811, 0, 0.848], ["Na", "4i", 0.4056, 0, 0.2111], ["Co", "2a", 0, 0, 0], ["Co", "2d", 0, 0.5, 0.5], ["F", "4i", 0.1864, 0, 0.1093], ["F", "4i", 0.3947, 0, 0.6166], ["F", "8j", 0.0361, 0.2223, 0.8929], ["F", "8j", 0.1066, 0.2843, 0.6132]], "relaxed_in": "r²SCAN+U (U = 2.3 eV on Co)", "starting_structure": "a calculated one from the Materials Project", "slab": {"atoms": 80, "thickness_A": 20.3, "surface_cell": {"a": 6.24, "b": 10.68, "gamma": 90.0}}}, "values": {"surface_energy_J_per_m2": 0.29, "ionisation_energy_eV": 6.29, "electron_affinity_eV": 3.87, "gap_at_face_eV": 2.32, "filled_surface_states_above_valence_top_eV": 0.1, "tensile_surface_stress_averaged_over_directions_N_per_m": 0.0, "outer_atoms_move_out_from_slab_middle_A": {"Cs": -0.27}, "moment_within_spheres_of_topmost_atoms_μB": {"Co": 3.12}, "their_moment_within_spheres_in_the_crystal_μB": {"Co": 3.16}}, "ground_state": {"method": "r²SCAN+U", "program": "dft", "energy_above_hull_meV_per_atom": 0, "magnetic_order": "ferromagnetic", "kind_of_order_is_decided_in_this_method": false}, "notes_on_the_results": {"notes": ["A calculation of the band edges in HSE06 failed.", "In the slab's middle, the orbitals that have a U started from the crystal's own filling. Near its faces they went on from a thinner slab's, which had started from that too. The free atoms were slightly shaken. Some or all of the outer Co ions ended in another filling than the crystal's. The outer ions' other fillings weren't searched, and one may lie lower.", "The remaining notes are on the crystal's structure and ground state.", "The crystal's structure is within 0.1 Å of space group R-3m.", "The crystal's relaxation began in space group R-3m with 20 atoms in the primitive cell, and didn't keep that symmetry.", "The magnetic order is undecided, since the lowest states are too close to rank with confidence."]}, "run_times": {"this_property": ["The learned potential PET-OMat, first guess at the structure, which DFT may not use (20 atoms): 13 s on 4 vCPUs (AMD EPYC).", "The learned potential PET-OMat, screening and relaxations of candidate slabs, 5 runs: from 68 s (at most 96 atoms, 1 face) to 5.2 min (at most 200 atoms, 3 faces) on 16 vCPUs, summing to 16 min.", "r²SCAN+U relaxation in a fixed cell, 9 runs (spin-polarised): from 15 s (20 atoms, 40 k-points, 5 steps) to 30 min (120 atoms, 6 k-points, cell with vacuum, 6 steps) on 16 vCPUs, summing to 63 min.", "r²SCAN+U single point, 15 runs (spin-polarised): from 6 s (20 atoms, 40 k-points) to 8.6 min (120 atoms, 8 k-points, cell with vacuum) on 16 vCPUs, summing to 28 min.", "r²SCAN+U single point (60 atoms, 81 k-points, spin-polarised, cell with vacuum): 24 min on 32 vCPUs (Intel Xeon).", "r²SCAN+U single point with band energies, 3 runs (8 k-points, bands at 17 k-points, spin-polarised, cell with vacuum): from 3.7 min (80 atoms) to 12 min (120 atoms) on 16 vCPUs, summing to 21 min.", "r²SCAN+U single point with band energies (20 atoms, 24 k-points, bands at 1 k-point, spin-polarised): 16 s on 4 vCPUs (Intel Xeon).", "HSE06 single point with band energies (20 atoms, 24 k-points, bands at 2 k-points, spin-polarised): 40 s on 16 vCPUs (AMD EPYC).", "HSE06 single point, unfinished, 2 runs (60 atoms, 4 k-points, spin-polarised, cell with vacuum): 10 to 20 h each on 16 vCPUs.", "HSE06 single point, with its SCF unconverged (60 atoms, 4 k-points, spin-polarised, cell with vacuum): 31 min on 16 vCPUs (Intel Xeon).", "Together these used 535 vCPU-hours.", "These runs were for 4 cuts of its faces together."]}}